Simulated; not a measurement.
{"formula": "InF", "space_group": "Aem2", "property": "refractive index and optical absorption", "method": {"name": "r²SCAN+rVV10 by independent particles, moved to HSE06's gap, without excitons, local fields, phonons or spin–orbit coupling", "program": "dft", "known_error": "In our tests on 54 crystals with direct gaps over 1.2 eV, it missed the refractive index measured below the gap by 3% on average, while Abbe numbers were about a quarter too high, and absorption near the edge was often only half the measured."}, "notes": ["Local fields would lower the index and the absorption most for light polarised perpendicular to its chains.", "The onsets share the error of HSE06's gap. In our tests on 31 oxides and halides of Zn, Cd, Ga, In, Ge, Sn or Sb, HSE06's gap was nearly always narrower than the measured one, by 0.55 eV on average.", "Coordinates of k are in the reciprocal axes of the conventional cell.", "The remaining notes are on the crystal's structure and ground state.", "The gap of a halide in r²SCAN+rVV10 is typically 25 to 35% too narrow, by our tests."], "caution": "The crystal's structure or ground state is in some doubt; see the notes after the results.", "structure": {"cell": {"a": 6.069, "b": 4.918, "c": 5.102}, "sites": [["In", "4c", 0.2359, 0.25, 0], ["F", "4c", 0.3924, 0.25, 0.4241]], "relaxed_in": "r²SCAN+rVV10", "starting_structure": "a calculated one from the Alexandria database"}, "values": {"refractive_index_at_long_wavelengths": 2.75, "electronic_permittivity": 7.54, "refractive_index_at_589_nm": 3.44, "refractive_index_at_589_nm_by_polarisation": {"along a": 2.74, "along b": 3.75, "along c": 3.74}, "birefringence_at_long_wavelengths": 0.432, "birefringence_at_589_nm": 1.0, "abbe_number": null, "onset_of_direct_absorption_at_1_per_μm_eV": 2.35, "onset_above_band_gap_eV": 0.76, "onset_of_direct_absorption_at_10_per_μm_eV": 2.48, "direct_absorption_at_589_nm_per_μm": 0, "efficiency_of_an_ideal_solar_cell_0.5_μm_thick_by_direct_absorption_percent": 9.7}, "ground_state": {"method": "r²SCAN+rVV10", "program": "dft", "energy_above_hull_meV_per_atom": 73, "magnetic_order": "none"}, "notes_on_the_results": {"notes": ["Every transition is moved up by 0.23 eV, which makes the least direct gap 2.18 eV, as in HSE06. The band gap in HSE06 is 1.59 eV, and without phonons nothing is absorbed between the two.", "The transition across r²SCAN+rVV10's least direct gap, at the zone-boundary point k = (0.5, 0, 1), is weak: its Kane energy 2|p|²/m is 0.03 eV, as a mean over polarisations (0.09 along a, 0.00 along b and 0.00 along c). The first transition at that point whose mean Kane energy is 1 eV or more lies 0.19 eV higher.", "Some polarisation reaches 1 per μm at 2.33 eV, and at 2.52 eV all of them do, a spread of 0.20 eV. By axis, it is first reached at 2.52 eV along a, 2.33 eV along b and 2.38 eV along c.", "Up to 9 eV, the mean ε₂, smoothed by 0.1 eV, has peaks of 19 at 3.0 eV and 2.8 at 7.3 eV.", "The mean index rises by 1.2668 from 656 to 486 nm, for an Abbe number of 1.9, which doesn't count, since the crystal absorbs at or near those wavelengths.", "Sunlight (AM1.5G) offers 25.9 mA/cm² above the band gap of 1.59 eV, of which a film 500 nm thick on a mirror, with no reflection at its front, absorbs 8.4 by direct transitions. With only the radiative loss of a perfect absorber with that gap, a film's efficiency would be 9.7%. With so indirect a gap a real film also absorbs with a phonon's help, as silicon does, and could be far more efficient.", "The remaining notes are on the crystal's structure and ground state.", "Another structure of this formula, one built by analogy with a form of TlF, in space group Pbcm, lies 37 meV per atom below the crystal."]}, "run_times": {"this_property": ["HSE06 single point with band energies (4 atoms, 216 k-points, bands at 5 k-points): 13 s on 16 vCPUs (AMD EPYC).", "r²SCAN+rVV10 single point with independent-particle optics (4 atoms, 216 k-points, 36 bands, k·p interpolation between the k-points): 25 s on 4 vCPUs (AMD EPYC).", "r²SCAN+rVV10 single point with independent-particle optics (4 atoms, 216 k-points, 1 k-point for the optics, 8 empty bands): 11 s on 4 vCPUs (AMD EPYC).", "Together these used 5.9 vCPU-minutes."]}}